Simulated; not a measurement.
{"formula": "ScHf5Co6", "space_group": "Cmmm", "property": "relaxed structure and formation energy", "method": {"name": "r²SCAN", "program": "dft", "known_error": "On magnetic metals in our tests, it missed measured formation enthalpies by 0.08 eV per atom and volumes by 2% on average. Its competing phases and elements may have used any of our builds. Put on one zero, their energies agreed within 0.13 meV per atom in nine of ten, but about one magnetic run in fifty ended in another state."}, "notes": ["A learned potential took the relaxation's first steps, and DFT finished it. No distortion of lower symmetry was looked for, except any that an order of spins or orbitals brings, so the crystal may be unstable against one.", "The values with spin–orbit coupling rest on a further run, with no atom moved and the spins started along c. All the others leave it out.", "The hull is built from a list of measured and predicted phases of these elements, in the same method. Most of those were relaxed by a learned potential and then loosely by DFT, which in a few left the potential's cell as it was.", "In our tests the cohesive energies of 22 transition metals missed by 0.4 eV per atom on average, and a compound carries its elements' errors in proportion.", "The states at the Fermi level are averaged over about 0.1 eV.", "A label such as Hf1 counts that element's sites, in the structure's order.", "The formation energy is relative to hcp Sc (ferromagnetic in r²SCAN, unlike the real metal; the moments lower that metal by about 40 meV per Sc atom), hcp Hf and ferromagnetic fcc Co (lower in r²SCAN than its usual form).", "r²SCAN puts the magnetic metals Cr, Fe and Co too low in energy beside many of their compounds, so one that has been made can seem unstable, most of all where that element is among its competing phases. In our tests, the formation energies of CoSb, Co₂P, Zr₂Co, HfCo₂, FeGe, FeSi and Cr₃Si lay about 0.1 to 0.2 eV per atom above measured ones, but those of Pt's alloys with Cr or Fe (CrPt₃, FePt, FePt₃ and Fe₃Pt) lay about as far below.", "r²SCAN can give a metal moments that are too large, or that the real one lacks, and can choose the wrong order."], "structure": {"cell": {"a": 4.476, "b": 13.429, "c": 6.326}, "sites": [["Sc", "2a", 0, 0, 0], ["Hf", "2d", 0, 0, 0.5], ["Hf", "4i", 0, 0.3343, 0], ["Hf", "4j", 0, 0.3339, 0.5], ["Co", "4l", 0, 0.5, 0.2549], ["Co", "8n", 0, 0.1687, 0.2515]], "relaxed_in": "r²SCAN", "before_relaxation": {"source": "a calculated one from the Alexandria database", "space_group": "Cmmm", "cell": {"a": 4.444, "b": 13.332, "c": 6.361}, "sites": [["Sc", "2a", 0, 0, 0], ["Hf", "2d", 0, 0, 0.5], ["Hf", "4i", 0, 0.3346, 0], ["Hf", "4j", 0, 0.3337, 0.5], ["Co", "4l", 0, 0.5, 0.2564], ["Co", "8n", 0, 0.1694, 0.2513]]}}, "values": {"formation_energy_eV_per_atom": -0.409, "energy_above_hull_meV_per_atom": 0, "cohesive_energy_eV_per_atom": 5.76, "band_gap_eV": 0.0, "states_at_fermi_level_per_eV_per_atom": 0.36, "unenhanced_sommerfeld_coefficient_mJ_per_K2_per_mol_of_atoms": 0.85, "density_g_per_cm3": 11.28, "volume_Å3_per_atom": 15.84, "magnetic_order": "ferromagnetic", "kind_of_order_is_decided_in_this_method": true, "net_moment_μB_per_formula_unit": 5.09, "formation_energy_with_spin_orbit_eV_per_atom": -0.418, "band_gap_with_spin_orbit_eV": 0.0, "states_at_fermi_level_with_spin_orbit_per_eV_per_atom": 0.37, "dimensions_of_bonding": 3, "is_polar": false, "nearest_neighbours_Å": {"Hf–Co": 2.72, "Sc–Co": 2.76}, "neighbours": {"Sc": "8 Co (4 at 2.76 and 4 at 2.77 Å) and 6 Hf at 3.16 Å", "Hf1": "8 Co (4 at 2.72 and 4 at 2.76 Å), 4 Hf at 3.16 Å and 2 Sc at 3.16 Å", "Hf2": "8 Co (2 at 2.73 and 6 at 2.75 Å), 2 Sc at 3.16 Å and 4 Hf (2 at 3.16 and 2 at 3.18 Å)", "Hf3": "8 Co (4 at 2.72 and 4 at 2.74 Å) and 6 Hf (4 at 3.16 and 2 at 3.18 Å)", "Co1": "6 Hf (4 at 2.72 and 2 at 2.75 Å), 2 Sc at 2.76 Å and 6 Co (1 at 3.10, 4 at 3.18 and 1 at 3.23 Å)", "Co2": "7 Hf at 2.72 to 2.76 Å, 1 Sc at 2.77 Å and 6 Co (2 at 3.13, 1 at 3.14 and 3 at 3.18 Å)"}, "lowest_mixture_of_other_formulas": [{"formula": "ScHf3Co4", "space_group": "Pmmm", "share_of_atoms": 0.667, "formation_energy_eV_per_atom": -0.405, "structure_is_from": "Alexandria"}, {"formula": "HfCo", "space_group": "Pm-3m", "share_of_atoms": 0.333, "formation_energy_eV_per_atom": -0.412, "structure_is_from": "the Materials Project"}], "energy_above_that_mixture_meV_per_atom": -2}, "notes_on_the_results": {"notes": ["Another structure of this formula, one built by analogy with a form of ScTi₅Co₆, in space group Immm, is level with the crystal, and has nearly the same volume."]}, "run_times": {"relaxation_and_ground_state": ["The learned potential PET-OMat, first guess at the structure, which DFT may not use (12 atoms): 6 s on 4 vCPUs (AMD EPYC).", "r²SCAN single point, 9 runs (12 atoms): from 19 s (162 k-points, light settings) to 86 s (162 k-points, spin-polarised, light settings) on 4 vCPUs (Intel Xeon), summing to 7.6 min.", "r²SCAN single point, 28 runs (spin-polarised): from 19 s (24 atoms, 81 k-points, light settings) to 2.5 min (24 atoms, 288 k-points) on 16 vCPUs, summing to 26 min.", "r²SCAN relaxation, 10 runs (spin-polarised): from 20 s (12 atoms, 192 k-points, 6 steps) to 4.4 min (24 atoms, 288 k-points, 5 steps) on 16 vCPUs, summing to 21 min.", "r²SCAN single point with band energies (12 atoms, 480 k-points, bands at 214 k-points, spin-polarised): 63 s on 16 vCPUs (Intel Xeon).", "r²SCAN single point with density of states (12 atoms, 135 k-points, 1,080-point k-mesh for the density of states, spin-polarised): 32 s on 16 vCPUs (AMD EPYC).", "r²SCAN+SOC single point with density of states (12 atoms, 135 k-points, 1,080-point k-mesh for the density of states): 1.7 min on 16 vCPUs (Intel Xeon).", "Together these used 14 vCPU-hours."]}}